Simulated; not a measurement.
{"step": "BF* → B* + F*", "face": "Pt(111)", "about": "Part of a network of reactions for the thermal atomic layer deposition of Pt on itself. The slab was cut from the crystal at rev-vdW-DF2's lattice (a = 3.954 Å), and is 6.8 Å thick, with its lowest 50% of atoms held. In rev-vdW-DF2's tests of this slab with Cl, CO and an adatom, a finer k-mesh than the energies' moved an energy of adsorption by up to 0.02 eV (1.5%), a wider cell (where the site was the same) by 0.03 eV (1.7%), and more held layers by 0.04 eV (2.7%), where the percentages are of those energies' mean size.", "method": "Plane-wave PAW DFT in our DFT code. rev-vdW-DF2 made the structures and vibrations, from starts that learned potentials proposed, and r²SCAN+rVV10, optB88-vdW and RPBE are single points on those structures. optB88-vdW is close kin to rev-vdW-DF2, so their agreement shows little, and RPBE has no dispersion, so it binds large fragments too weakly. A star marks what is adsorbed. Each fragment is alone in its cell on a clean face, where a film that grows is crowded and rough. Energies are electronic, with no zero-point energy unless they say so. The slab is Pt76, with its lowest 38 atoms held, in a cell of 1.29 nm² by 22.5 Å, with a dipole correction. Its k-mesh is 2×2 shifted for structures and 3×3 shifted for energies, which are extrapolated from a Gaussian smearing of 0.2 eV. Each energy had a search for lower electronic states. rev-vdW-DF2's also tested for a magnet, and the other methods have spin only where it found one. Wavenumbers are with the slab held still, so by the reduced mass the stretch of a bond to one of its atoms is too low, by up to about half where that atom is much the lighter. Reactants and products are each at their lowest found, and apart, from runs that aren't among those timed here. Atoms count as bonded within 1.22 times the sum of their covalent radii plus 0.1 Å, and hollows of different stacking aren't told apart.", "search": "The learned potential PET-MAD began 18 scans and 40 guesses with the bonds half made, and refined the lowest, which it also tried at 24 other places. Another learned potential climbed from 32 copies of the lowest tops. DFT tried 4 of the lowest paths, and a lower one may exist. Moves between sites and conformers are taken to be faster than the step. One calculator jumped between all these structures, which is the likely cause of any warning on its trajectory's energy.", "known_errors": ["Against 15 barriers of small molecules on Ru, Rh, Ir and NiAl, derived from measurements (three are those of functionals that match molecular beams, one of them RPBE), the mean absolute error was 0.41 eV (46% of the mean size) in rev-vdW-DF2, 0.50 (55%) in r²SCAN+rVV10, 0.35 (39%) in optB88-vdW and 0.16 (18%) in RPBE. On average rev-vdW-DF2 put the 7 from the gas 0.56 eV (77%) too low, the 5 splittings on the surface 0.29 eV (31%) too low and the 3 recombinations 0.28 eV (22%) too high. In rev-vdW-DF2, 29 differences between them of over 0.2 eV (0.87 on average) were 58% off, and 86% had the right sign. So rev-vdW-DF2 missed our pass mark (0.2 eV and 25%, with differences under 50% off and 85% right in sign). RPBE met it. Trends between faces are barely tested. No measured case had a halogen, a precursor or a large ligand, or was on Mo or a silicide.", "A random 162 steps were searched again on PET-MAD alone, about three times as hard and from another seed. In rev-vdW-DF2 its top was over 0.1 eV lower (about 14% of a typical barrier) in 24, and that much higher in 11. Only 10 of the lower ones were converged saddles that lead to the products, and those were at most 0.5 eV lower.", "As a test of the program alone, VASP made r²SCAN+rVV10 single points on the same structures for 1099 steps of smaller fragments without spin. Its barriers differed from our DFT code's by a mean 0.004 eV (0.6% of their mean size), and by at most 0.03."], "outcome": "The top is a saddle that was converged on DFT's forces, with a negative curvature along its mode. DFT relaxations from its two sides gave the structures before and after it. Those could stop at 0.05 eV/Å, so either may be a shelf and no true minimum.", "top_above_the_reactants_eV": {"rev-vdW-DF2": 3.05, "r²SCAN+rVV10": 2.99, "optB88-vdW": 3.08, "RPBE": 3.2, "range": "0.21 eV, 7% of their mean size (0.09 eV without RPBE)"}, "reaction_energy_eV": {"rev-vdW-DF2": 2.71, "r²SCAN+rVV10": 2.63, "optB88-vdW": 2.74, "RPBE": 2.82, "range": "0.19 eV, 7% of their mean size (0.11 eV without RPBE)", "signs": "agree"}, "rates": {"about": "By transition-state theory, at kT/h over the highest in free energy of the top and the two sides, with no tunnelling, diffusion or count of equivalent paths. Where two fragments meet, a constant is per site, and is to be multiplied by both coverages. The adsorbate's atoms vibrate harmonically on a rigid slab, with imaginary modes and those under 50 cm⁻¹ raised to that, which understates the entropy of what is loosely bound.", "°C": [200, 300, 400], "forward": {"rev-vdW-DF2_zero_point_change_to_the_top_eV": -0.03, "rev-vdW-DF2_prefactor_over_the_top_at_300_°C_per_s": "4.7e+12", "log10_rate_constant_per_s": {"rev-vdW-DF2": [-19.5, -13.9, -9.9], "r²SCAN+rVV10": [-18.8, -13.3, -9.4], "optB88-vdW": [-19.8, -14.1, -10.1], "RPBE": [-21.1, -15.2, -11.0], "range": [2.3, 1.9, 1.6], "range_without_RPBE": [1.0, 0.8, 0.7]}}, "backward": {"rev-vdW-DF2_zero_point_change_to_the_top_eV": -0.01, "rev-vdW-DF2_prefactor_over_the_top_at_300_°C_per_s": "2.7e+12", "log10_rate_constant_per_s": {"rev-vdW-DF2": [8.8, 9.5, 9.9], "r²SCAN+rVV10": [8.7, 9.3, 9.8], "optB88-vdW": [8.9, 9.5, 10.0], "RPBE": [8.5, 9.2, 9.7], "range": [0.4, 0.3, 0.3], "range_without_RPBE": [0.2, 0.2, 0.2]}}}, "in_rev-vdW-DF2": {"apart": {"BF*": "B to 3 Pt", "B*": "B to 3 Pt", "F*": "F to 1 Pt"}, "along_the_path": {"before": {"eV_against_the_top_on_the_structures_mesh": -3.04, "parting_B1–F2_Å": 1.31, "bonded": "B to 3 Pt"}, "top": {"eV_against_the_top_on_the_structures_mesh": 0.0, "parting_B1–F2_Å": 2.46, "bonded": "B to 3 Pt; F to 1 Pt"}, "after": {"eV_against_the_top_on_the_structures_mesh": -0.02, "parting_B1–F2_Å": 2.84, "bonded": "B to 3 Pt; F to 1 Pt"}}, "at_the_top": {"bonds_to_the_slab_Å": {"B1–Pt(s)": [1.95, 1.95, 2.01], "F2–Pt(s)": [2.03]}, "bader_charge_e": 0.32, "bader_charges_e": {"B1": 0.88, "F2": -0.56}, "work_function_eV": {"clean": 5.95, "with_it": 6.29}, "d_band_centre_of_the_bonded_atoms_when_clean_eV": -2.18, "largest_move_of_a_slab_atom_Å": 0.33, "wavenumbers_cm-1": "87i 84 381 427 587 635", "structure_Å": "B1 0.00 0.00 0.82; F2 -1.20 1.63 2.20; Pt(s) -0.75 -1.64 0.08; Pt(s) 1.79 0.24 0.08; Pt(s) -1.13 1.53 0.17"}}, "run_times": ["a search for a fragment's poses with the learned potential PET-MAD (78 atoms): 135 s on 16 vCPUs (AMD EPYC).", "a search for a step's saddles with the learned potential PET-MAD (78 atoms): 498 s on 16 vCPUs (AMD EPYC).", "rev-vdW-DF2 search for a saddle and its ends in our DFT code, with the learned potential PET-MAD choosing the steps, 2 runs (78 atoms): 438 to 1,083 s each on 16 vCPUs (AMD EPYC).", "rev-vdW-DF2 relaxation of a slab in our DFT code (76 atoms): 85 s on 16 vCPUs (Intel Xeon).", "rev-vdW-DF2 single point on a slab in our DFT code, with a search for lower electronic states, 3 runs (76 to 78 atoms): 46 to 482 s each on 16 vCPUs (AMD EPYC, Intel Xeon).", "r²SCAN+rVV10 single point on a slab in our DFT code, with a search for lower electronic states, 2 runs (76 to 78 atoms): 208 to 411 s each on 16 vCPUs (AMD EPYC, Intel Xeon).", "optB88-vdW single point on a slab in our DFT code, with a search for lower electronic states, 2 runs (76 to 78 atoms): 71 to 83 s each on 16 vCPUs (AMD EPYC).", "RPBE single point on a slab in our DFT code, with a search for lower electronic states, 2 runs (76 to 78 atoms): 72 to 78 s each on 16 vCPUs (AMD EPYC).", "searches for saddles and their ends with a learned potential, and not DFT (78 atoms): 13 s on one shared H100.", "rev-vdW-DF2 force constants of an adsorbate by finite differences in our DFT code (78 atoms): 444 s on 16 vCPUs (Intel Xeon)."]}